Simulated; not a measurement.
{"formula": "HgAl2S4", "space_group": "I-4", "property": "surface energy and band edges", "of": {"face": "(1 0 0)", "termination": "half a plane of S, with half a plane of S at 0.26 Å and HgAl2 at 1.49 Å beneath it as cut"}, "method": {"name": "r²SCAN on a slab, with HSE06 for the band edges that are marked so", "program": "dft", "known_error": "In our tests on ten faces, ionisation energies were on average 0.4 eV off in HSE06 and 0.8 in r²SCAN, and up to 1.1 and 1.7 too low (MgO), and seven faces' affinities 0.3 and 0.4 eV off on average, and up to 0.9 and 1.2; the surface energy is untested."}, "notes": ["The band edges are the crystal's own, and leave out the face's states in the gap.", "The cut isn't flat, but goes round some atoms.", "The cut breaks 3.5 Al–S (2.26 Å) and 3.5 Hg–S (2.56 Å) bonds per nm², for the two new faces together.", "The slab is bare and stoichiometric. A learned potential (PET-OMat) chose its cut and starting positions, from which r²SCAN relaxed it, with its middle held. A reconstruction may have been missed.", "The values leave out spin–orbit coupling.", "The remaining notes are on the crystal's structure and ground state.", "The gap in r²SCAN is typically 20 to 30% too narrow, by our tests."], "structure": {"cell": {"a": 5.581, "c": 10.233}, "sites": [["Hg", "2a", 0, 0, 0], ["Al", "2b", 0, 0, 0.5], ["Al", "2c", 0, 0.5, 0.25], ["S", "8g", 0.2331, 0.2199, 0.6352]], "relaxed_in": "r²SCAN", "starting_structure": "a measured one from the Crystallography Open Database", "slab": {"atoms": 42, "thickness_A": 16.7, "surface_cell": {"a": 5.58, "b": 10.23, "gamma": 90.0}}}, "values": {"surface_energy_J_per_m2": 0.54, "ionisation_energy_eV": 7.49, "electron_affinity_eV": 5.0, "ionisation_energy_hse06_eV": 7.92, "electron_affinity_hse06_eV": 4.78, "gap_at_face_eV": 1.69, "filled_surface_states_above_valence_top_eV": 0.8, "tensile_surface_stress_averaged_over_directions_N_per_m": -0.2, "outer_atoms_move_out_from_slab_middle_A": {"S": 0.11}}, "ground_state": {"method": "r²SCAN", "program": "dft", "energy_above_hull_meV_per_atom": 0, "magnetic_order": "none"}, "run_times": {"this_property": ["The learned potential PET-OMat, first guess at the structure, which DFT may not use (7 atoms): 9 s on 4 vCPUs (Intel Xeon).", "The learned potential PET-OMat, screening and relaxations of candidate slabs, 4 runs (at most 128 atoms): from 49 s (1 face) to 4.2 min (13 faces) on 16 vCPUs, summing to 7.7 min.", "r²SCAN single point, 14 runs: from 13 s (42 atoms, 9 k-points, cell with vacuum) to 98 s (35 atoms, 90 k-points, cell with vacuum) on 16 vCPUs, summing to 9.0 min.", "r²SCAN single point, 7 runs: from 10 s (7 atoms, 80 k-points) to 47 s (28 atoms, 8 k-points, cell with vacuum) on 4 vCPUs (Intel Xeon), summing to 2.7 min.", "r²SCAN relaxation in a fixed cell, 4 runs (cell with vacuum): from 16 s (28 atoms, 6 k-points, 6 steps) to 35 s (56 atoms, 9 k-points, 5 steps) on 16 vCPUs, summing to 1.7 min.", "r²SCAN single point with band energies, 2 runs (cell with vacuum): 36 s (56 atoms, 9 k-points, bands at 20 k-points) and 53 s (42 atoms, 8 k-points, bands at 18 k-points) on 16 vCPUs.", "r²SCAN single point with band energies (7 atoms, 4×4×4 k-mesh, bands at 1 k-point): 6 s on 4 vCPUs (Intel Xeon).", "HSE06 single point with band energies (7 atoms, 4×4×4 k-mesh, bands at 1 k-point): 10 s on 16 vCPUs (AMD EPYC).", "HSE06 single point, 2 runs (cell with vacuum): 43 s (28 atoms, 6 k-points) and 1.8 min (42 atoms, 4 k-points) on 16 vCPUs.", "Together these used 6.2 vCPU-hours.", "These runs were for 5 cuts of its faces together."]}}